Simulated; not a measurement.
{"property": "XPS core-level shifts at a defect", "host": "β-Si₃N₄", "formula": "Si3N4", "space_group": "P6_3/m", "defect": "B on a site of Si next to a vacancy of N", "symbol": "B_Si–v_N(+2)", "charge": 2, "series": ["Core-level shifts of B in β-Si₃N₄", "Core-level shifts of the host's atoms around a guest on a site of Si next to a vacancy of N in β-Si₃N₄"], "method": "Every value is calculated by DFT, and not measured, in the plane-wave PAW program VASP 6.6.1. The cell has 168 sites, on a lattice from r²SCAN in our DFT code, with one mean-value k-point, a cutoff of 410 eV and the PAW files B_GW, N and Si_GW. The start is the lowest state of this charge in an earlier search of many sites, shapes and spins, in r²SCAN and HSE06. Its relaxation is in the meta-GGA r²SCAN, as a closed shell. That state's bonds, charges and core levels are used to choose at most three atoms, within 5.5 Å of the defect. On that structure, r²SCAN, the screened hybrid HSE06 and the GGA PBEsol give each one's binding energy as the difference of two total energies (ΔSCF), without and with a whole core hole. Its electron leaves the cell, the valence electrons relax, and the atoms and the other core electrons are held. The hole has no spin, and there is no spin–orbit coupling. Such an energy holds a constant of the PAW file, so only its shift is given, from a reference in the same supercell. Our own code aligns each cell with the perfect one by its far atoms' core levels, and takes out the potential of a charged defect's images, as Kumagai and Oba's point charges (Phys. Rev. B 89, 195205) in the crystal's calculated static permittivity. Bader charges are from critic2, with the smooth valence density summed in the whole density's basins, so they can differ from all-electron ones. The warm-ups start from neutral atoms' density, which in a charged cell draws a harmless warning from VASP's mixer (BRMIX).", "definitions": "A positive shift is to a higher binding energy. It's that between two peaks of one sample, with one Fermi level, in the limit of few defects. A defect that moves the Fermi level also moves all the peaks together, which isn't counted. A charged defect's own potential is counted, with no screening by free carriers or by a nearby defect of the other sign. The initial-state part is from the Kohn–Sham core level in the ground state, and the screening part is the rest, which is negative where the electrons screen the hole better than at the reference. The final state is the one that an SCF with a closed shell reached, and there are no satellites, widths or intensities. Few atoms lie beside a dilute defect, so a shift doesn't show that its peak could be seen. A small v is a vacancy.", "lab_check": "This method missed its lab check, whose mark was a mean miss of 25%. On 36 shifts of a host's atom with one or two known bonds changed, r²SCAN's mean miss was 0.63 eV, or 56% of the measured shifts' mean size (59% in HSE06 and 52% in PBEsol). Of the 34 that were measured at 0.3 eV or more, it gave 33 the right sign and 1 almost no shift, but it gave the smaller shift of Si–H in silicon the wrong sign. All are lines of O, C, Si, Ge or As, so no metal's line was checked, and none was measured at a lone defect in a bulk crystal. They are of the same bond at a surface, at an interface or in a film, where its strain, screening and charge differ. Our shift was too large in 13 of the 14 where our defect was charged (mostly O–H), and too small in 15 of the 22 where it was neutral. On 6 shifts between two forms of a guest, mostly in heavily doped or implanted samples, r²SCAN's mean miss was 2.55 eV (89%), with every sign right. Most of that miss is from two shifts in SiO₂ between forms of opposite charge, which it made about 2.5 times too large.", "known_error": "In our tests in r²SCAN, a cell about twice as large moved 35 shifts at 16 charged defects by a mean 0.02 eV (1.5% of their mean size) and at most 0.08, and 12 shifts at 6 neutral ones by a mean 0.04 eV (6%) and at most 0.15, at a deep defect in silicon. A cutoff of 600 eV with harder PAW files for the light elements moved 20 shifts by a mean 0.01 eV (0.7%). Like atoms' core levels in the perfect cells differ by up to 0.04 eV, and mostly by under 0.01, so a shift of under 0.1 eV means little. Searching 61 defects again, with three times the random moves, found a lower state at 7 of their 183 stable charges (4%).", "notes": ["In our test on one pair of gas molecules, the frozen core of this PAW file for B made the B 1s shift 7% larger than all-electron ΔSCF's in PySCF.", "In our tests on a few gas molecules, the frozen core of this PAW file for Si made Si 2p shifts about 10% larger than all-electron ΔSCF's in PySCF with bonds to F or Cl, and about 20% with bonds to O."], "lines": [{"line": "B 1s", "atom": "B1", "which": "the defect's own B", "neighbours_in_r²SCAN": "3 N at 1.47 to 1.50 Å", "Bader_charge_in_r²SCAN_e": 2.22, "against": "the line of B_Si(-1) in the same crystal", "shift_eV": {"r²SCAN": 1.33, "HSE06": 1.38, "PBEsol": 1.21}, "agreement_between_methods": "The three methods agree on the sign. They span 0.17 eV, or 13% of their mean size.", "parts_in_r²SCAN_eV": {"initial_state": 1.27, "screening": 0.06}, "alignment_and_images_included_in_r²SCAN_eV": 1.23, "reference_sites_in_r²SCAN": [{"neighbours": "4 N at 1.60 to 1.62 Å", "Bader_charge_e": 2.23}]}, {"line": "N 1s", "atom": "N2", "which": "the N whose bonds the defect changes most, or one of several such, which is on or near a site of its own, 1.5 Å from the nearest part of the defect", "neighbours_in_r²SCAN": "1 B at 1.47 Å and 2 Si at 1.76 Å", "Bader_charge_in_r²SCAN_e": -2.27, "against": "the line of N on the same kind of site in the perfect crystal", "shift_eV": {"r²SCAN": 1.09, "HSE06": 1.11, "PBEsol": 1.07}, "shift_from_the_mean_line_of_all_its_sites_eV": {"r²SCAN": 1.2, "HSE06": 1.21, "PBEsol": 1.17}, "agreement_between_methods": "The three methods agree on the sign. They span 0.04 eV, or 4% of their mean size.", "parts_in_r²SCAN_eV": {"initial_state": 1.14, "screening": -0.05}, "alignment_and_images_included_in_r²SCAN_eV": 0.71, "reference_sites_in_r²SCAN": [{"is_this_atom's": true, "share": 0.75, "neighbours": "3 Si at 1.73 to 1.74 Å", "Bader_charge_e": -2.31, "shift_from_the_mean_eV": 0.1}, {"share": 0.25, "neighbours": "3 Si at 1.73 Å", "Bader_charge_e": -2.31, "shift_from_the_mean_eV": -0.3}]}, {"line": "Si 2p", "atom": "Si5", "which": "the Si whose bonds the defect changes most, or one of several such, which is on or near a site of its own, 2.4 Å from the nearest part of the defect", "neighbours_in_r²SCAN": "3 N at 1.66 Å", "Bader_charge_in_r²SCAN_e": 2.96, "against": "the line of Si in the perfect crystal", "shift_eV": {"r²SCAN": 1.68, "HSE06": 1.83, "PBEsol": 1.62}, "agreement_between_methods": "The three methods agree on the sign. They span 0.21 eV, or 12% of their mean size.", "parts_in_r²SCAN_eV": {"initial_state": 1.79, "screening": -0.11}, "alignment_and_images_included_in_r²SCAN_eV": 0.68, "reference_sites_in_r²SCAN": [{"neighbours": "4 N at 1.73 to 1.74 Å", "Bader_charge_e": 3.08}]}], "structure_in_r²SCAN": {"shape": "One B lies 0.64 Å from a 4-fold site of Si, with 3 N at 1.47 to 1.50 Å. A 3-fold site of N is empty, 2.37 Å from the B. The empty site of N is of kind 2 of 2, which has 3 Si at 1.73 Å in the perfect crystal.", "largest_force_eV_per_Å": 0.02, "triplet_above_the_closed_shell_at_this_structure_and_k_point_eV": 3.56, "nearest_and_most_shifted_atoms": {"columns": "atom, x, y and z (Å from the defect's middle), Bader charge (e), and initial-state shift (eV; B 1s, N 1s and Si 2p) from its own site in the perfect crystal, or for one of the defect's own atoms from its reference", "rows": ["B1 -0.094 -1.179 0.000 +2.22 +1.27", "N2 1.375 -1.266 -0.001 -2.27 +1.14", "N3 -0.827 -1.151 -1.305 -2.27 +0.94", "N4 -0.826 -1.153 1.306 -2.27 +0.94", "Si5 2.289 2.143 -0.005 +2.96 +1.79", "Si6 -1.847 2.605 0.003 +2.96 +1.76", "N7 0.094 1.174 -2.735 -2.31 +1.16", "N8 0.091 1.173 2.736 -2.31 +1.16", "Si9 -2.308 -2.078 1.424 +3.08 +0.67", "Si10 -2.309 -2.078 -1.425 +3.08 +0.67", "N11 1.527 3.615 -0.008 -2.29 +1.85", "Si12 2.285 -1.704 1.441 +3.08 +0.73", "Si13 2.286 -1.704 -1.441 +3.08 +0.73", "N14 -2.745 1.220 0.001 -2.29 +1.76", "Si15 -0.096 -0.569 -2.793 +3.08 +0.89", "Si16 -0.096 -0.570 2.794 +3.08 +0.88", "N17 -1.377 3.222 -1.467 -2.30 +1.56", "N18 2.601 1.444 1.468 -2.30 +1.55", "N19 -1.379 3.223 1.473 -2.30 +1.55", "N20 2.603 1.444 -1.476 -2.30 +1.55"]}, "references": {"B_Si(-1)": "One B lies on a 4-fold site of Si, with 4 N at 1.60 to 1.62 Å."}, "primitive_cell_Å": ["0.0000 0.0000 -2.9061", "3.8027 -6.5865 0.0000", "-7.6055 0.0000 0.0000"], "supercell_matrix": [[0, 2, 1], [0, 1, -1], [-4, -1, 0]], "nearest_image_Å": 13.2}, "run_times": ["r²SCAN relaxation in VASP, with core levels and a triplet's single point, 2 runs (167 to 168 atoms): 603 to 659 s each on 16 vCPUs (AMD EPYC).", "r²SCAN relaxation of the perfect cell in VASP, with core levels and Bader charges (168 atoms): 447 s on 16 vCPUs (AMD EPYC).", "r²SCAN single point in VASP, and its Bader charges in critic2, 3 runs (167 to 168 atoms): 231 to 265 s each on 16 vCPUs (AMD EPYC, Intel Xeon).", "r²SCAN single points without a core hole and with each, in VASP, from a semilocal warm-up, 4 runs (167 to 168 atoms): 382 to 740 s each on 16 vCPUs (AMD EPYC, Intel Xeon).", "HSE06 single point without a core hole, in VASP, from a semilocal warm-up, 3 runs (167 to 168 atoms): 684 to 1,164 s each on 16 vCPUs (AMD EPYC, Intel Xeon).", "HSE06 single point with a core hole, in VASP, from a semilocal warm-up, 7 runs (167 to 168 atoms): 758 to 1,050 s each on 16 vCPUs (AMD EPYC, Intel Xeon).", "PBEsol single points without a core hole and with each, in VASP, from a semilocal warm-up, 4 runs (167 to 168 atoms): 148 to 366 s each on 16 vCPUs (AMD EPYC, Intel Xeon).", "PBEsol single point without a core hole, in VASP, from a semilocal warm-up (168 atoms): 168 s on 16 vCPUs (AMD EPYC)."]}